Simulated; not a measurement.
{"material": "amorphous Zr₀.₆Ge₀.₄O₂ on 3C-SiC", "family": "amorphous insulators on silicon, germanium and other cubic channels", "design": {"channel": "3C-SiC", "host": "Zr", "guest": "Ge", "share": 0.4, "nitrogen": 0}, "what": "one periodic stack of amorphous Zr₀.₆Ge₀.₄O₂ and 3C-SiC(001), with two interfaces", "formula": "Zr17C60Ge11O76Si70", "method": "A stack is periodic, with two abrupt interfaces on 3C-SiC(001), and has no native oxide, interlayer, hydrogen or fixed charge. Both of the channel's faces end in Si. The insulator has just enough extra anions to take the electrons of the faces' cut bonds. The insulator was melted and quenched between the faces by the learned potential PET-MAD, with every mass set to 25 u, under restraints that keep the channel whole, its back bonds free of anions, the anions apart and the film unpolarised. Then r²SCAN relaxed it for up to about eight steps at one k-point, with the channel's inner planes held, and lined up the two sides by the potentials at their atoms. The insulator's edges are medians over 6 cells of the glass alone, which PET-MAD quenched and r²SCAN relaxed. They are from PBE0 with 1/ε∞ of exact exchange, in one snapshot of PET-MAD's zero-point and 300 K vibrations. The channel's edges are HSE06's at r²SCAN's lattice, with the valence edge raised as spin–orbit coupling raises r²SCAN's. The code is our DFT code, but for the channel's lattice and spin–orbit shift and the glass's ε∞, which are VASP's.", "check_against_measurements": {"summary": "This method failed its check, against internal photoemission from one group on 12 channels and photoemission from seven groups on silicon. Between channels, a change in the insulator's conduction edge over the channel's valence edge was 0.68 eV off (root mean square), where 0.5 was allowed and predicting no change gives 0.70. A change of insulator was 0.69 eV off for electrons, against 0.64, and 0.87 for holes, against 0.92. Without silica, both were about twice as far off as predicting no change. Against internal photoemission, the conduction edges of insulators other than silica lay 0.5 eV too low on silicon, on average, and 0.5 eV too high on germanium. Barriers for holes were 0.7 eV too high on average, and Al₂O₃'s and HfO₂'s on silicon 0.9 to 2.3 eV too high. Nine of the alloy channels weren't compared, SiGe among them. The channel's gap, which the barrier for electrons subtracts, is unchecked, as are the density, the permittivity and the bonds.", "properties": {}}, "caveats": ["The potential feels no long-range field, and it sets where the ions near the interface end up, and so the interface's dipole. Melting eight pairs again in r²SCAN moved their mean barriers by up to 0.7 eV, and the standard errors leave that out.", "A stack has a gap if r²SCAN gives it over 0.3 eV at its one k-point. The others are averaged in, and the mean is unsound if they are the majority.", "By our own rule, a cell is partly crystallised if its cations' strongest Bragg peak is over half a perfect crystal's. Glassy ones have 0.15 to 0.4 of it, and some lie between.", "The hybrid's gaps of these glasses can miss those of real films by about 2 eV either way. Silica's is 9.9 eV against a measured 8.9 (Afanas'ev and Stesmans, 2000)."], "this_stack": {"electron_barrier_ev": 1.133, "hole_barrier_ev": 2.768, "r2scan_gap_at_one_k_point_ev": 2.585}, "mean_of_all_stacks": {"electron_barrier_ev": 1.628, "hole_barrier_ev": 2.273, "percent_with_a_gap": 100.0}, "partly_crystallised": false, "strongest_bragg_peak_of_the_cations": 0.291, "mean_atom_of_the_channel_faces": {"bonds_to_insulator_anions": 2.0, "bonds_to_insulator_cations": 0.0, "bonds_along_the_face": 0.0, "share_with_under_four_bonds": 0.0}, "largest_force_left_ev_angstrom": 0.314, "quench_ps": 13.8, "structure_from_learned_potential": {"lattice_angstrom": [[8.708, 4.354, 0.0], [-4.354, 8.708, 0.0], [0.0, 0.0, 31.531]], "sites_fractional": [["Si", 0.9963, 0.9981, 0.4093], ["Si", 0.269, 0.1014, 0.417], ["Si", 0.207, 0.4026, 0.4129], ["Si", 0.5013, 0.5032, 0.4139], ["Si", 0.3584, 0.8038, 0.4215], ["Si", 0.7203, 0.8985, 0.4191], ["Si", 0.6407, 0.2102, 0.4174], ["Si", 0.9219, 0.3075, 0.4104], ["Si", 0.7953, 0.5981, 0.4124], ["Si", 0.0801, 0.6927, 0.411], ["C", 0.25, 0.25, 0.3795], ["C", 0.3428, 0.9543, 0.3834], ["C", 0.445, 0.6591, 0.3838], ["C", 0.5548, 0.3475, 0.3821], ["C", 0.6551, 0.0495, 0.3837], ["C", 0.7489, 0.7519, 0.3801], ["C", 0.854, 0.4525, 0.3779], ["C", 0.9547, 0.1523, 0.377], ["C", 0.0444, 0.8462, 0.3771], ["C", 0.1482, 0.5478, 0.3785], ["Si", 0.103, 0.2011, 0.3437], ["Si", 0.1984, 0.8999, 0.3451], ["Si", 0.2999, 0.6022, 0.346], ["Si", 0.4034, 0.2972, 0.3463], ["Si", 0.4997, 0.0008, 0.3485], ["Si", 0.5963, 0.7043, 0.3471], ["Si", 0.7018, 0.4002, 0.3451], ["Si", 0.8004, 0.1, 0.3451], ["Si", 0.8955, 0.7986, 0.3441], ["Si", 0.001, 0.5002, 0.3438], ["C", 0.15, 0.05, 0.3107], ["C", 0.45, 0.15, 0.3107], ["C", 0.35, 0.45, 0.3107], ["C", 0.65, 0.55, 0.3107], ["C", 0.55, 0.85, 0.3107], ["C", 0.85, 0.95, 0.3107], ["C", 0.75, 0.25, 0.3107], ["C", 0.05, 0.35, 0.3107], ["C", 0.95, 0.65, 0.3107], ["C", 0.25, 0.75, 0.3107], ["Si", 0.0, 0.0, 0.2762], ["Si", 0.3, 0.1, 0.2762], ["Si", 0.2, 0.4, 0.2762], ["Si", 0.5, 0.5, 0.2762], ["Si", 0.4, 0.8, 0.2762], ["Si", 0.7, 0.9, 0.2762], ["Si", 0.6, 0.2, 0.2762], ["Si", 0.9, 0.3, 0.2762], ["Si", 0.8, 0.6, 0.2762], ["Si", 0.1, 0.7, 0.2762], ["C", 0.25, 0.25, 0.2417], ["C", 0.35, 0.95, 0.2417], ["C", 0.45, 0.65, 0.2417], ["C", 0.55, 0.35, 0.2417], ["C", 0.65, 0.05, 0.2417], ["C", 0.75, 0.75, 0.2417], ["C", 0.85, 0.45, 0.2417], ["C", 0.95, 0.15, 0.2417], ["C", 0.05, 0.85, 0.2417], ["C", 0.15, 0.55, 0.2417], ["Si", 0.1, 0.2, 0.2071], ["Si", 0.2, 0.9, 0.2071], ["Si", 0.3, 0.6, 0.2071], ["Si", 0.4, 0.3, 0.2071], ["Si", 0.5, 1.0, 0.2071], ["Si", 0.6, 0.7, 0.2071], ["Si", 0.7, 0.4, 0.2071], ["Si", 0.8, 0.1, 0.2071], ["Si", 0.9, 0.8, 0.2071], ["Si", 1.0, 0.5, 0.2071], ["C", 0.15, 0.05, 0.1726], ["C", 0.45, 0.15, 0.1726], ["C", 0.35, 0.45, 0.1726], ["C", 0.65, 0.55, 0.1726], ["C", 0.55, 0.85, 0.1726], ["C", 0.85, 0.95, 0.1726], ["C", 0.75, 0.25, 0.1726], ["C", 0.05, 0.35, 0.1726], ["C", 0.95, 0.65, 0.1726], ["C", 0.25, 0.75, 0.1726], ["Si", 0.0, 0.0, 0.1381], ["Si", 0.3, 0.1, 0.1381], ["Si", 0.2, 0.4, 0.1381], ["Si", 0.5, 0.5, 0.1381], ["Si", 0.4, 0.8, 0.1381], ["Si", 0.7, 0.9, 0.1381], ["Si", 0.6, 0.2, 0.1381], ["Si", 0.9, 0.3, 0.1381], ["Si", 0.8, 0.6, 0.1381], ["Si", 0.1, 0.7, 0.1381], ["C", 0.25, 0.25, 0.1036], ["C", 0.35, 0.95, 0.1036], ["C", 0.45, 0.65, 0.1036], ["C", 0.55, 0.35, 0.1036], ["C", 0.65, 0.05, 0.1036], ["C", 0.75, 0.75, 0.1036], ["C", 0.85, 0.45, 0.1036], ["C", 0.95, 0.15, 0.1036], ["C", 0.05, 0.85, 0.1036], ["C", 0.15, 0.55, 0.1036], ["Si", 0.0958, 0.1985, 0.0676], ["Si", 0.1994, 0.9005, 0.0703], ["Si", 0.3001, 0.6008, 0.07], ["Si", 0.4029, 0.3037, 0.0675], ["Si", 0.5, 0.0067, 0.0696], ["Si", 0.5968, 0.7019, 0.0702], ["Si", 0.6953, 0.4004, 0.0671], ["Si", 0.8031, 0.1025, 0.0673], ["Si", 0.9022, 0.799, 0.07], ["Si", 0.998, 0.4962, 0.0691], ["C", 0.1504, 0.0464, 0.0346], ["C", 0.4543, 0.1553, 0.0321], ["C", 0.3487, 0.4557, 0.0337], ["C", 0.6397, 0.5557, 0.0333], ["C", 0.5487, 0.8548, 0.0379], ["C", 0.8586, 0.9478, 0.0335], ["C", 0.7481, 0.251, 0.0306], ["C", 0.0425, 0.3478, 0.0312], ["C", 0.9475, 0.6471, 0.0361], ["C", 0.2486, 0.751, 0.0368], ["Si", 0.0193, 0.9669, 0.9981], ["Si", 0.2981, 0.1064, 0.0012], ["Si", 0.2003, 0.3971, 0.0007], ["Si", 0.48, 0.5368, 0.9966], ["Si", 0.393, 0.8219, 0.0043], ["Si", 0.7016, 0.8938, 0.0053], ["Si", 0.609, 0.1801, 0.9932], ["Si", 0.8829, 0.325, 0.9939], ["Si", 0.7922, 0.6125, 0.0029], ["Si", 0.1045, 0.6826, 0.0036], ["O", 0.2986, 0.7734, 0.6588], ["O", 0.7439, 0.7556, 0.9765], ["Zr", 0.9872, 0.3226, 0.831], ["O", 0.6862, 0.6121, 0.9002], ["Ge", 0.0819, 0.9126, 0.5889], ["Ge", 0.9608, 0.1234, 0.6505], ["O", 0.6472, 0.8423, 0.4604], ["Ge", 0.4252, 0.5135, 0.5416], ["O", 0.0568, 0.8158, 0.9768], ["O", 0.6084, 0.2534, 0.9482], ["O", 0.7362, 0.317, 0.8576], ["Zr", 0.6306, 0.0677, 0.6648], ["O", 0.4641, 0.8547, 0.8943], ["O", 0.8797, 0.2556, 0.9473], ["O", 0.3974, 0.7988, 0.5689], ["O", 0.0619, 0.354, 0.4372], ["O", 0.162, 0.893, 0.7256], ["O", 0.6408, 0.8563, 0.8339], ["O", 0.4661, 0.1138, 0.8371], ["O", 0.1145, 0.5194, 0.6491], ["Zr", 0.416, 0.9246, 0.8362], ["O", 0.4624, 0.8708, 0.7733], ["O", 0.8328, 0.4785, 0.9749], ["O", 0.0868, 0.734, 0.5986], ["O", 0.5427, 0.2466, 0.6203], ["O", 0.7265, 0.4431, 0.5857], ["O", 0.1017, 0.2068, 0.6782], ["O", 0.7986, 0.969, 0.9068], ["O", 0.2327, 0.3275, 0.604], ["Ge", 0.5878, 0.4221, 0.6198], ["O", 0.1262, 0.639, 0.731], ["O", 0.2515, 0.5482, 0.5368], ["Ge", 0.7947, 0.0212, 0.563], ["O", 0.2134, 0.0293, 0.5842], ["O", 0.9394, 0.6457, 0.4374], ["O", 0.7837, 0.1894, 0.5417], ["O", 0.6763, 0.9041, 0.5489], ["O", 0.2135, 0.9303, 0.8143], ["Zr", 0.0949, 0.7434, 0.6745], ["O", 0.9848, 0.1971, 0.7787], ["O", 0.6645, 0.3827, 0.7661], ["O", 0.4701, 0.6231, 0.7227], ["O", 0.652, 0.5445, 0.4366], ["O", 0.5825, 0.1702, 0.4639], ["O", 0.6081, 0.2262, 0.7035], ["O", 0.7056, 0.1127, 0.7816], ["O", 0.4469, 0.0661, 0.5359], ["O", 0.3942, 0.875, 0.4665], ["O", 0.0309, 0.0541, 0.9554], ["O", 0.3456, 0.9607, 0.9775], ["Ge", 0.8524, 0.3253, 0.5709], ["O", 0.4744, 0.4157, 0.8569], ["O", 0.8885, 0.7062, 0.6848], ["Zr", 0.499, 0.4104, 0.7227], ["O", 0.1282, 0.038, 0.4373], ["O", 0.96, 0.9582, 0.5518], ["Zr", 0.5914, 0.2615, 0.816], ["O", 0.4066, 0.356, 0.7797], ["Zr", 0.6775, 0.6996, 0.6891], ["Zr", 0.3236, 0.7362, 0.7505], ["O", 0.9884, 0.1677, 0.8722], ["Ge", 0.3346, 0.4544, 0.8217], ["O", 0.1515, 0.5432, 0.9767], ["Ge", 0.9101, 0.1037, 0.917], ["Zr", 0.8075, 0.2563, 0.7387], ["O", 0.4486, 0.0102, 0.6321], ["O", 0.2498, 0.2517, 0.9769], ["Zr", 0.0752, 0.9915, 0.774], ["O", 0.4554, 0.519, 0.5973], ["O", 0.3205, 0.6258, 0.8049], ["Ge", 0.4248, 0.8245, 0.6219], ["O", 0.4299, 0.3263, 0.5344], ["O", 0.3355, 0.3663, 0.6883], ["O", 0.8992, 0.4279, 0.7209], ["O", 0.482, 0.4655, 0.9516], ["O", 0.7309, 0.692, 0.753], ["O", 0.788, 0.2644, 0.4375], ["O", 0.5271, 0.6173, 0.5119], ["Zr", 0.6603, 0.814, 0.8959], ["O", 0.6466, 0.9117, 0.7077], ["Zr", 0.5221, 0.8278, 0.5141], ["Zr", 0.9242, 0.5981, 0.7527], ["O", 0.6282, 0.4902, 0.6699], ["Zr", 0.6979, 0.8973, 0.774], ["Zr", 0.1211, 0.5245, 0.5818], ["O", 0.9324, 0.5053, 0.8077], ["Zr", 0.3692, 0.1587, 0.589], ["O", 0.2133, 0.7338, 0.4385], ["O", 0.6512, 0.0226, 0.9775], ["O", 0.4419, 0.6911, 0.9774], ["O", 0.3537, 0.4516, 0.4381], ["O", 0.0293, 0.9523, 0.6427], ["O", 0.8458, 0.1097, 0.6932], ["Ge", 0.1863, 0.3535, 0.6591], ["O", 0.9456, 0.2635, 0.6151], ["O", 0.589, 0.7732, 0.6376], ["O", 0.181, 0.3816, 0.8376], ["O", 0.9734, 0.4373, 0.55], ["Ge", 0.445, 0.1905, 0.4964], ["O", 0.9102, 0.881, 0.779], ["Zr", 0.6186, 0.421, 0.906], ["O", 0.8663, 0.958, 0.4382], ["O", 0.7838, 0.0484, 0.6192], ["O", 0.313, 0.1807, 0.4607]]}, "structure_after_r2scan": {"lattice_angstrom": [[8.708, 4.354, 0.0], [-4.354, 8.708, 0.0], [0.0, 0.0, 31.531]], "sites_fractional": [["Si", 0.9988, 0.9998, 0.409], ["Si", 0.2731, 0.0999, 0.4176], ["Si", 0.2061, 0.4029, 0.4124], ["Si", 0.5013, 0.5002, 0.4131], ["Si", 0.3618, 0.7942, 0.4212], ["Si", 0.7248, 0.8974, 0.4181], ["Si", 0.6428, 0.2048, 0.4162], ["Si", 0.9212, 0.3076, 0.4101], ["Si", 0.7961, 0.5982, 0.4115], ["Si", 0.0797, 0.6934, 0.4104], ["C", 0.2518, 0.2488, 0.3802], ["C", 0.3465, 0.9516, 0.3849], ["C", 0.4449, 0.6559, 0.383], ["C", 0.5551, 0.3442, 0.3822], ["C", 0.6575, 0.0468, 0.3827], ["C", 0.7501, 0.7514, 0.3795], ["C", 0.8542, 0.4522, 0.3777], ["C", 0.9554, 0.1529, 0.3769], ["C", 0.0451, 0.8475, 0.377], ["C", 0.1479, 0.548, 0.3782], ["Si", 0.1038, 0.201, 0.344], ["Si", 0.1997, 0.8998, 0.3456], ["Si", 0.2996, 0.6016, 0.3457], ["Si", 0.4035, 0.2965, 0.3464], ["Si", 0.5009, 0.9997, 0.3485], ["Si", 0.5968, 0.7036, 0.3468], ["Si", 0.7019, 0.3994, 0.3452], ["Si", 0.8019, 0.0997, 0.3449], ["Si", 0.8967, 0.7992, 0.3439], ["Si", 0.0009, 0.5002, 0.3437], ["C", 0.15, 0.05, 0.3107], ["C", 0.45, 0.15, 0.3107], ["C", 0.35, 0.45, 0.3107], ["C", 0.65, 0.55, 0.3107], ["C", 0.55, 0.85, 0.3107], ["C", 0.85, 0.95, 0.3107], ["C", 0.75, 0.25, 0.3107], ["C", 0.05, 0.35, 0.3107], ["C", 0.95, 0.65, 0.3107], ["C", 0.25, 0.75, 0.3107], ["Si", 0.0, 0.0, 0.2762], ["Si", 0.3, 0.1, 0.2762], ["Si", 0.2, 0.4, 0.2762], ["Si", 0.5, 0.5, 0.2762], ["Si", 0.4, 0.8, 0.2762], ["Si", 0.7, 0.9, 0.2762], ["Si", 0.6, 0.2, 0.2762], ["Si", 0.9, 0.3, 0.2762], ["Si", 0.8, 0.6, 0.2762], ["Si", 0.1, 0.7, 0.2762], ["C", 0.25, 0.25, 0.2417], ["C", 0.35, 0.95, 0.2417], ["C", 0.45, 0.65, 0.2417], ["C", 0.55, 0.35, 0.2417], ["C", 0.65, 0.05, 0.2417], ["C", 0.75, 0.75, 0.2417], ["C", 0.85, 0.45, 0.2417], ["C", 0.95, 0.15, 0.2417], ["C", 0.05, 0.85, 0.2417], ["C", 0.15, 0.55, 0.2417], ["Si", 0.1, 0.2, 0.2071], ["Si", 0.2, 0.9, 0.2071], ["Si", 0.3, 0.6, 0.2071], ["Si", 0.4, 0.3, 0.2071], ["Si", 0.5, 1.0, 0.2071], ["Si", 0.6, 0.7, 0.2071], ["Si", 0.7, 0.4, 0.2071], ["Si", 0.8, 0.1, 0.2071], ["Si", 0.9, 0.8, 0.2071], ["Si", 1.0, 0.5, 0.2071], ["C", 0.15, 0.05, 0.1726], ["C", 0.45, 0.15, 0.1726], ["C", 0.35, 0.45, 0.1726], ["C", 0.65, 0.55, 0.1726], ["C", 0.55, 0.85, 0.1726], ["C", 0.85, 0.95, 0.1726], ["C", 0.75, 0.25, 0.1726], ["C", 0.05, 0.35, 0.1726], ["C", 0.95, 0.65, 0.1726], ["C", 0.25, 0.75, 0.1726], ["Si", 0.0, 0.0, 0.1381], ["Si", 0.3, 0.1, 0.1381], ["Si", 0.2, 0.4, 0.1381], ["Si", 0.5, 0.5, 0.1381], ["Si", 0.4, 0.8, 0.1381], ["Si", 0.7, 0.9, 0.1381], ["Si", 0.6, 0.2, 0.1381], ["Si", 0.9, 0.3, 0.1381], ["Si", 0.8, 0.6, 0.1381], ["Si", 0.1, 0.7, 0.1381], ["C", 0.25, 0.25, 0.1036], ["C", 0.35, 0.95, 0.1036], ["C", 0.45, 0.65, 0.1036], ["C", 0.55, 0.35, 0.1036], ["C", 0.65, 0.05, 0.1036], ["C", 0.75, 0.75, 0.1036], ["C", 0.85, 0.45, 0.1036], ["C", 0.95, 0.15, 0.1036], ["C", 0.05, 0.85, 0.1036], ["C", 0.15, 0.55, 0.1036], ["Si", 0.0963, 0.1983, 0.0676], ["Si", 0.1984, 0.901, 0.0701], ["Si", 0.3014, 0.6007, 0.069], ["Si", 0.4032, 0.3027, 0.0674], ["Si", 0.4997, 0.0041, 0.0698], ["Si", 0.5968, 0.7025, 0.0706], ["Si", 0.6964, 0.4004, 0.0676], ["Si", 0.8024, 0.1007, 0.0679], ["Si", 0.9021, 0.799, 0.0704], ["Si", 0.9983, 0.4971, 0.0689], ["C", 0.1483, 0.047, 0.0341], ["C", 0.4524, 0.1512, 0.0331], ["C", 0.354, 0.4544, 0.0317], ["C", 0.6425, 0.5577, 0.0348], ["C", 0.5481, 0.853, 0.037], ["C", 0.856, 0.9451, 0.0346], ["C", 0.7482, 0.2486, 0.0308], ["C", 0.0436, 0.3475, 0.0309], ["C", 0.949, 0.6491, 0.0359], ["C", 0.247, 0.7521, 0.0367], ["Si", 0.0108, 0.9722, 0.9986], ["Si", 0.2973, 0.1054, 0.0012], ["Si", 0.2011, 0.3987, 0.0004], ["Si", 0.4926, 0.5386, 0.9958], ["Si", 0.3913, 0.8199, 0.004], ["Si", 0.7014, 0.8933, 0.0052], ["Si", 0.6045, 0.175, 0.9957], ["Si", 0.8849, 0.3208, 0.995], ["Si", 0.7935, 0.612, 0.0044], ["Si", 0.1037, 0.6882, 0.0028], ["O", 0.3548, 0.7115, 0.6621], ["O", 0.7454, 0.7528, 0.9756], ["Zr", 0.0878, 0.271, 0.8317], ["O", 0.7617, 0.5811, 0.8974], ["Ge", 0.1282, 0.8523, 0.5928], ["Ge", 0.0316, 0.0666, 0.6579], ["O", 0.6616, 0.8342, 0.4605], ["Ge", 0.4765, 0.4678, 0.5454], ["O", 0.0555, 0.8235, 0.9761], ["O", 0.5831, 0.2493, 0.9517], ["O", 0.7694, 0.2224, 0.8735], ["Zr", 0.6841, 0.0134, 0.6679], ["O", 0.5129, 0.804, 0.8964], ["O", 0.8615, 0.2734, 0.944], ["O", 0.4388, 0.7534, 0.5721], ["O", 0.0612, 0.3544, 0.4367], ["O", 0.2168, 0.8369, 0.7247], ["O", 0.6871, 0.8007, 0.8357], ["O", 0.5039, 0.0529, 0.8364], ["O", 0.1755, 0.4583, 0.6548], ["Zr", 0.469, 0.8583, 0.8376], ["O", 0.5227, 0.8199, 0.7725], ["O", 0.8332, 0.4767, 0.9769], ["O", 0.137, 0.6745, 0.6047], ["O", 0.5907, 0.1897, 0.6244], ["O", 0.7914, 0.3755, 0.5941], ["O", 0.172, 0.1483, 0.6839], ["O", 0.8196, 0.9545, 0.9031], ["O", 0.2942, 0.2694, 0.6092], ["Ge", 0.6422, 0.3634, 0.6241], ["O", 0.1809, 0.5847, 0.7362], ["O", 0.3008, 0.4976, 0.5435], ["Ge", 0.8371, 0.9581, 0.5662], ["O", 0.2545, 0.976, 0.5886], ["O", 0.9394, 0.6458, 0.4366], ["O", 0.844, 0.1268, 0.5449], ["O", 0.708, 0.8579, 0.5489], ["O", 0.2711, 0.85, 0.8103], ["Zr", 0.1513, 0.6852, 0.678], ["O", 0.0583, 0.1327, 0.782], ["O", 0.7233, 0.3155, 0.775], ["O", 0.5225, 0.5647, 0.728], ["O", 0.6515, 0.5458, 0.4349], ["O", 0.593, 0.1448, 0.4617], ["O", 0.6754, 0.1736, 0.7078], ["O", 0.7677, 0.0498, 0.7876], ["O", 0.4736, 0.0227, 0.5346], ["O", 0.4111, 0.8348, 0.4685], ["O", 0.9911, 0.0741, 0.9598], ["O", 0.3457, 0.96, 0.9773], ["Ge", 0.912, 0.2571, 0.576], ["O", 0.5581, 0.3753, 0.8594], ["O", 0.945, 0.6434, 0.6885], ["Zr", 0.5625, 0.3559, 0.7292], ["O", 0.1297, 0.0409, 0.4372], ["O", 0.9981, 0.8813, 0.5569], ["Zr", 0.6436, 0.1955, 0.8247], ["O", 0.4628, 0.3105, 0.7848], ["Zr", 0.7349, 0.6434, 0.6914], ["Zr", 0.3789, 0.6863, 0.7537], ["O", 0.034, 0.1583, 0.8791], ["Ge", 0.4165, 0.4192, 0.8276], ["O", 0.1497, 0.5455, 0.9768], ["Ge", 0.8931, 0.1164, 0.9122], ["Zr", 0.8645, 0.1941, 0.7453], ["O", 0.5003, 0.9529, 0.6357], ["O", 0.2498, 0.2518, 0.9768], ["Zr", 0.1279, 0.9256, 0.774], ["O", 0.5191, 0.4687, 0.6002], ["O", 0.395, 0.5893, 0.8113], ["Ge", 0.478, 0.767, 0.6248], ["O", 0.4772, 0.2825, 0.5371], ["O", 0.4028, 0.3059, 0.6936], ["O", 0.9513, 0.3685, 0.7264], ["O", 0.5493, 0.4939, 0.9505], ["O", 0.7827, 0.6285, 0.7557], ["O", 0.7864, 0.2655, 0.4368], ["O", 0.5645, 0.5783, 0.5138], ["Zr", 0.7115, 0.7755, 0.9003], ["O", 0.7084, 0.8548, 0.7099], ["Zr", 0.5494, 0.79, 0.5132], ["Zr", 0.979, 0.5417, 0.7568], ["O", 0.6818, 0.4354, 0.6739], ["Zr", 0.7503, 0.8377, 0.7768], ["Zr", 0.1717, 0.4655, 0.5875], ["O", 0.9995, 0.4385, 0.811], ["Zr", 0.418, 0.0983, 0.5922], ["O", 0.2118, 0.7352, 0.438], ["O", 0.6577, 0.0234, 0.9771], ["O", 0.4315, 0.6856, 0.9776], ["O", 0.3532, 0.4505, 0.4373], ["O", 0.079, 0.8923, 0.6472], ["O", 0.9088, 0.0529, 0.6977], ["Ge", 0.2546, 0.2965, 0.6645], ["O", 0.0109, 0.1913, 0.6187], ["O", 0.6417, 0.714, 0.64], ["O", 0.2671, 0.344, 0.8463], ["O", 0.0317, 0.3699, 0.5549], ["Ge", 0.4633, 0.1547, 0.4969], ["O", 0.9666, 0.8102, 0.7794], ["Zr", 0.6862, 0.3949, 0.9154], ["O", 0.8685, 0.9601, 0.4374], ["O", 0.8219, 0.9871, 0.6217], ["O", 0.3258, 0.1642, 0.4632]]}, "definitions": "The barrier for holes is the channel's valence edge less the insulator's, and that for electrons is the insulator's conduction edge less the channel's. By our own rule, the glass's valence edge passes over one filled level for every 20 anions, which in oxides usually puts it 0.2 to 0.7 eV under the highest, and with nitrogen can put it further. Its conduction edge passes over up to as many empty levels that are spread over fewer than ten atoms.", "run_times": ["r²SCAN and HSE06 on the channel's crystal in our DFT code (8 atoms): 9 s on 16 vCPUs (AMD EPYC).", "melt, quench and vibrations of the glass with PET-MAD, 6 runs (105 atoms): 1,960 to 2,184 s each on 4 vCPUs (AMD EPYC).", "r²SCAN relaxation of the glass in our DFT code, 6 runs (105 atoms): 187 to 581 s each on 16 vCPUs (AMD EPYC, Intel Xeon).", "levels of the glass in our DFT code, once with HSE06 and twice with dielectric-dependent PBE0, 6 runs (105 atoms): 316 to 490 s each on 16 vCPUs (AMD EPYC).", "melt and quench of the insulator on the channel with PET-MAD, 10 runs (234 atoms): 622 to 1,656 s each on 16 vCPUs (AMD EPYC, Intel Xeon).", "r²SCAN relaxation of the stack in our DFT code, 10 runs (234 atoms): 103 to 192 s each on 16 vCPUs (AMD EPYC)."]}